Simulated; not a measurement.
{"formula": "YSc2Sb3", "space_group": "I4/mmm", "property": "band gap", "method": {"name": "HSE06, without phonons or spin–orbit coupling, but for the values that name the coupling", "program": "dft", "known_error": "In our tests HSE06 closed several narrow gaps, of up to 0.3 eV, and an optical one of 0.75 eV. A zero can also be false where the real crystal has a lower symmetry."}, "values": {"band_gap_eV": 0.0, "band_gap_with_spin_orbit_eV": 0.0}, "structure": {"cell": {"a": 4.234, "c": 17.876}, "sites": [["Y", "2a", 0, 0, 0], ["Sc", "4e", 0, 0, 0.334], ["Sb", "2b", 0, 0, 0.5], ["Sb", "4e", 0, 0, 0.171]], "relaxed_in": "r²SCAN+rVV10", "starting_structure": "a calculated one from the Alexandria database"}, "ground_state": {"method": "r²SCAN+rVV10", "program": "dft", "energy_above_hull_meV_per_atom": 26, "band_gap_eV": 0.0, "band_gap_with_spin_orbit_eV": 0.0, "magnetic_order": "none"}, "notes_on_the_results": {"notes": ["When HSE06 is made self-consistent with spin–orbit coupling, there is still no gap."]}, "run_times": {"this_property": ["HSE06 single point with band energies (6 atoms, 147 k-points, bands at 5 k-points): 19 s on 16 vCPUs (AMD EPYC).", "r²SCAN+SOC single point with band energies (6 atoms, 243 k-points, with a search for the band edges over many further k-points): 8 s on 16 vCPUs (AMD EPYC).", "HSE06+SOC single point with band energies (6 atoms, 147 k-points, bands at 3 k-points): 2.2 min on 16 vCPUs (AMD EPYC).", "r²SCAN single point, 2 runs (6 atoms): 5 s (64 k-points) and 10 s (576 k-points) on 4 vCPUs (AMD EPYC).", "r²SCAN single point with band energies (6 atoms, 243 k-points, bands at 157 k-points): 10 s on 4 vCPUs (AMD EPYC).", "Together these used 44 vCPU-minutes."]}}